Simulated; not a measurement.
{"formula": "K4ZnO3", "space_group": "P-1", "property": "band gap under pressure", "method": {"name": "r²SCAN, from cells of slightly less and more volume with the shape and atoms relaxed, at 0 K", "program": "dft", "known_error": "In our tests of r²SCAN on nine mostly stiff crystals without moments, the gap's dE/d ln V was on average 1.0 eV from the measured one and its dE/dP 7 meV per GPa, though a soft crystal's error per GPa can be many times that."}, "notes": ["The remaining notes are on the crystal's structure and ground state.", "The gap of an oxide of Zn, Cd, In or tetravalent Sn in r²SCAN is often half the real one."], "values": {"gap_slope_with_pressure_meV_per_GPa": 116, "gap_slope_with_log_volume_eV": -3.38, "least_direct_gap_slope_with_log_volume_eV": -3.38, "hydrostatic_bulk_modulus_GPa": 29.1}, "structure": {"cell": {"a": 6.916, "b": 8.788, "c": 10.927, "alpha": 77.59, "beta": 89.22, "gamma": 70.69}, "sites": [["K", "2i", 0.0086, 0.4672, 0.1985], ["K", "2i", 0.1218, 0.9103, 0.6669], ["K", "2i", 0.1273, 0.0838, 0.8836], ["K", "2i", 0.1892, 0.3553, 0.584], ["K", "2i", 0.2784, 0.6565, 0.9869], ["K", "2i", 0.3383, 0.1235, 0.3782], ["K", "2i", 0.395, 0.8652, 0.2057], ["K", "2i", 0.4782, 0.5575, 0.7046], ["Zn", "2i", 0.2137, 0.7196, 0.4399], ["Zn", "2i", 0.3337, 0.2304, 0.0608], ["O", "2i", 0.0586, 0.6794, 0.5806], ["O", "2i", 0.1058, 0.1585, 0.1088], ["O", "2i", 0.142, 0.6875, 0.2828], ["O", "2i", 0.3541, 0.3634, 0.9031], ["O", "2i", 0.4255, 0.8015, 0.4673], ["O", "2i", 0.4425, 0.8343, 0.8179]], "relaxed_in": "r²SCAN", "starting_structure": "a calculated one from the Materials Project"}, "ground_state": {"method": "r²SCAN", "program": "dft", "energy_above_hull_meV_per_atom": 0, "band_gap_eV": 2.26, "magnetic_order": "none"}, "notes_on_the_results": {"notes": ["With 2% less and more volume (steps of 0.02 in ln V), and the shape and atoms relaxed, the pressure changes by +0.61 and −0.55 GPa, which is a bulk modulus of 29.1 GPa. Each 1% of volume changes a by 0.14%, b by 0.39% and c by 0.59%, and the angles too.", "The r²SCAN gap changes by +70 meV when squeezed and by −65 meV when stretched, so dE/d ln V is −3.38 eV and dE/dP is 116.1 meV per GPa.", "The gap stays direct, so the least direct gap has nearly the same slope."]}, "run_times": {"this_property": ["r²SCAN relaxation in a fixed cell, 11 runs (32 atoms, 72 k-points): from 14 s (1 step) to 3.4 min (5 steps) on 16 vCPUs, summing to 15 min.", "r²SCAN single point with band energies, 3 runs (32 atoms, bands at 36 k-points): from 16 s (24 k-points) to 41 s (18 k-points) on 16 vCPUs, summing to 81 s.", "Together these used 4.3 vCPU-hours."]}}